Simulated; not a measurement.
{"formula": "BaAs2P", "space_group": "C2/m", "property": "Seebeck coefficient against doping and temperature", "of": {"carriers": "electrons"}, "method": {"name": "Boltzmann equation at a constant relaxation time, on r²SCAN's bands with spin–orbit coupling and without rVV10", "program": "The DFT code and BoltzTraP2 26.3.1", "known_error": "In our tests on 18 doped crystals with gaps under 1 eV in r²SCAN, it missed 76 measured coefficients by 24 μV/K in the median, and nine in ten by under 100."}, "notes": ["BoltzTraP2 interpolated the bands from 506 k-points that symmetry leaves distinct, and misses further points near the edges by about 1 meV.", "The undoped values hang on the gap, and the coefficient above all on the assumption that electrons and holes have the same relaxation time. At 300 K they hold only for a perfect crystal, since a real one's defects can outnumber so few carriers. At 300 K the coefficient can be tens of μV/K off, since the sums count no state over 18 kT from the Fermi level.", "Each mass is that of one parabolic band with as many electrons and the same conductivity or Seebeck coefficient. Those are of the electrons alone, and count the undoped crystal's own among them.", "The values without an axis are for grains of all orientations side by side. In so low a symmetry the axes are the conductivity's principal ones, which are found anew at each doping and temperature.", "While one sign of carrier conducts, the coefficient depends on how the relaxation time changes with energy, and not on its length. The second set of values has scattering in proportion to the density of states, which in doped crystals missed measurements by more, nearly always falling short, and sometimes had the wrong sign.", "Doping only moves the Fermi level in the static crystal's bands, which is crude at 10²¹ per cm³. Phonon drag and polarons are left out, and whether the crystal can be so doped or so heated isn't calculated."], "caution": "Some of these results are doubtful; see the notes after them.", "values": {"net_doping_per_cm3": [1e+18, 1e+19, 1e+20, 1e+21], "seebeck_coefficient_microvolt_per_K": {"300 K": [-443, -248, -80, -37], "600 K": [-508, -328, -146, -66], "900 K": [-248, -364, -203, -93]}, "seebeck_coefficient_with_scattering_by_density_of_states_microvolt_per_K": {"300 K": [-414, -220, -58, -9], "600 K": [-477, -289, -102, -12], "900 K": [-326, -317, -137, -21]}, "seebeck_coefficient_by_axis_microvolt_per_K": {"best conducting": {"300 K": [-442, -246, -79, -18], "600 K": [-502, -323, -140, -38], "900 K": [-226, -349, -185, -61]}, "second": {"300 K": [-442, -246, -79, -59], "600 K": [-516, -326, -146, -97], "900 K": [-331, -374, -207, -129]}, "third": {"300 K": [-457, -262, -91, -38], "600 K": [-520, -356, -180, -66], "900 K": [-191, -405, -260, -90]}}, "conductivity_over_relaxation_time_1e18_per_ohm_m_s": {"300 K": [0.063, 0.62, 6.1, 49], "600 K": [0.063, 0.61, 5.9, 48], "900 K": [0.2, 0.62, 5.7, 47]}, "conductivity_over_relaxation_time_by_axis_1e18_per_ohm_m_s": {"best conducting": {"300 K": [0.11, 1.1, 11, 61], "600 K": [0.11, 1.1, 10, 59], "900 K": [0.35, 1.1, 9.4, 56]}, "second": {"300 K": [0.057, 0.56, 5.4, 53], "600 K": [0.056, 0.54, 5.3, 54], "900 K": [0.16, 0.55, 5.1, 54]}, "third": {"300 K": [0.018, 0.19, 2.1, 32], "600 K": [0.022, 0.21, 2.3, 32], "900 K": [0.094, 0.26, 2.6, 31]}}, "undoped_seebeck_coefficient_microvolt_per_K": {"300 K": -145, "600 K": -139, "900 K": -165}, "undoped_seebeck_coefficient_with_scattering_by_density_of_states_microvolt_per_K": {"300 K": -454, "600 K": -332, "900 K": -289}, "undoped_seebeck_coefficient_by_axis_microvolt_per_K": {"best conducting": {"300 K": -65, "600 K": -102, "900 K": -142}, "second": {"300 K": -783, "600 K": -371, "900 K": -264}, "third": {"300 K": 342, "600 K": 56, "900 K": -95}}, "undoped_conductivity_over_relaxation_time_1e18_per_ohm_m_s": {"300 K": 1.1e-05, "600 K": 0.013, "900 K": 0.18}, "undoped_conductivity_over_relaxation_time_by_axis_1e18_per_ohm_m_s": {"best conducting": {"300 K": 2.2e-05, "600 K": 0.024, "900 K": 0.32}, "second": {"300 K": 6.9e-06, "600 K": 0.009, "900 K": 0.14}, "third": {"300 K": 5.4e-06, "600 K": 0.0061, "900 K": 0.088}}, "undoped_carriers_of_each_sign_per_cm3": {"300 K": 100000000000000.0, "600 K": 1.3e+17, "900 K": 2.1e+18}, "fermi_level_above_the_conduction_band_bottom_eV": {"300 K": [-0.07, -0.01, 0.11, 0.44], "600 K": [-0.19, -0.07, 0.09, 0.42], "900 K": [-0.26, -0.15, 0.05, 0.41]}, "conductivity_mass_in_electron_masses": {"300 K": [0.45, 0.45, 0.46, 0.58], "600 K": [0.46, 0.46, 0.47, 0.58], "900 K": [0.48, 0.48, 0.49, 0.6]}, "seebeck_mass_in_electron_masses": {"300 K": [0.68, 0.67, 0.6, 1.2], "600 K": [0.64, 0.64, 0.64, 1.1], "900 K": [0.68, 0.68, 0.71, 1.1]}, "highest_power_factor_over_relaxation_time_1e10_W_per_m_K2_s": {"300 K": 6.8, "600 K": 21, "900 K": 41}, "doping_at_that_power_factor_per_cm3": {"300 K": 1e+21, "600 K": 1e+21, "900 K": 1e+21}, "seebeck_coefficient_at_that_power_factor_microvolt_per_K": {"300 K": -37, "600 K": -66, "900 K": -93}, "with_a_coefficient_of_at_least_100_microvolt_per_K": {"highest_power_factor_over_relaxation_time_1e10_W_per_m_K2_s": {"300 K": 4.7, "600 K": 14, "900 K": 40}, "doping_at_that_power_factor_per_cm3": {"300 K": 3e+19, "600 K": 2e+20, "900 K": 8e+20}, "seebeck_coefficient_at_that_power_factor_microvolt_per_K": {"300 K": -150, "600 K": -101, "900 K": -100}}, "gap_of_these_bands_eV": 0.64}, "structure": {"cell": {"a": 11.794, "b": 7.95, "c": 4.952, "beta": 113.24}, "sites": [["Ba", "4i", 0.173, 0, 0.3244], ["As", "8j", 0.0922, 0.2627, 0.7281], ["P", "4i", 0.4064, 0, 1.0011]], "relaxed_in": "r²SCAN+rVV10", "starting_structure": "a calculated one, made by putting other elements into a structure from the Materials Project or the Crystallography Open Database and relaxing it with the learned potential PET-OMat"}, "ground_state": {"method": "r²SCAN+rVV10", "program": "dft", "energy_above_hull_meV_per_atom": 11, "magnetic_order": "none"}, "notes_on_the_results": {"notes": ["The undoped crystal's own electrons and holes change the coefficient by 10 μV/K or more up to 10¹⁸ per cm³ at 600 K and up to 10¹⁹ at 900 K, and the second set's often at heavier doping and lower temperature too. Those values hang on the gap, and on giving electrons and holes the same relaxation time. r²SCAN usually makes a gap too narrow. HSE06 gives these bands a gap of 0.91 eV.", "The bands have a gap of 0.64 eV, against a gap of 0.64 eV without spin–orbit coupling.", "Within 0.3 eV of their bottom, the conduction bands have minima at Γ (one valley) and at the zone-boundary point k = (1, 0, 0) (one valley, 0.24 eV higher). Here k is in the reciprocal axes of the conventional cell. Valleys with a barrier of under 15 meV between them count as one.", "The highest power factor is sought among the dopings of 10¹⁷ to 10²¹ per cm³ that give the coefficient the carriers' own sign, and leave the Fermi level within 0.5 eV of the gap. At 300, 600 and 900 K it is still rising at one of those limits. At 300, 600 and 900 K its coefficient is under 100 μV/K in size, so the carriers' own conduction of heat would leave a poor thermoelectric.", "The remaining notes are on the crystal's structure and ground state.", "At its size, the gap in r²SCAN+rVV10 is typically 20 to 40% too narrow, by our tests, and can be under half the real one."]}, "run_times": {"this_property": ["r²SCAN single point, 2 runs (8 atoms): 5 s (45 k-points) and 10 s (168 k-points) on 4 vCPUs (AMD EPYC).", "r²SCAN single point with band energies (8 atoms, 120 k-points, bands at 188 k-points): 13 s on 16 vCPUs (AMD EPYC).", "r²SCAN single point with band energies, 2 runs (8 atoms, 120 k-points): 31 s (bands at 15 k-points) and 36 s (bands at 29 k-points) on 4 vCPUs (Intel Xeon).", "r²SCAN+SOC single point with band energies, 3 runs (8 atoms, 96 k-points): from 14 s (bands at 52 k-points) to 42 s (bands at 255 k-points) on 16 vCPUs, summing to 97 s.", "BoltzTraP2, band interpolation and Boltzmann transport (8 atoms, 7 bands, 506 irreducible k-points): 4 s on 4 vCPUs (Intel Xeon).", "BoltzTraP2, band interpolation and search for valleys (8 atoms, 7 bands, 506 irreducible k-points): 3 s on 4 vCPUs (Intel Xeon).", "Together these used 35 vCPU-minutes."]}}